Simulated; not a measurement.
{"formula": "CsCoAmS3", "space_group": "Cmcm", "property": "magnetic ground state among collinear orders", "method": {"name": "r²SCAN+rVV10", "program": "our DFT code", "known_error": "On compounds of Ce, Yb and the actinides in our tests, it told rightly whether a magnet has a net moment or is an antiferromagnet in 29 of 41, and gave moments to 30 of 43 that have no magnetic order."}, "notes": ["The moments are spins alone, and a site's is that within a sphere whose radius is about 0.4 of its atom's shortest bond.", "A label such as S1 counts that element's sites, in the structure's order.", "The values with spin–orbit coupling rest on a further run, with no atom moved and the spins started along c. All the others leave it out.", "Nearly all the compounds of Am from which the hull is built are copies of like elements' compounds, so a missing competing phase is likelier than usual.", "A partly filled 5f shell has several states in r²SCAN, and a calculation can end in one that is up to 0.1 eV per atom above the lowest, with another gap and another ranking of the magnetic orders. In our tests against measurement, r²SCAN bound trivalent americium too weakly, by about 0.8 eV for each Am atom, and tetravalent by 0.4. So it can make americium divalent where it really isn't.", "The moments on americium are the spins alone, without the orbital moment. In trivalent americium, the usual kind, the orbital moment cancels the spin, so americium may really have no moment.", "The fillings of the 5f orbitals in these states weren't compared, so some of the difference between them may not be a coupling of the spins.", "Plain r²SCAN's moments in the antiferromagnetic metals that we tested were about right where the measured ones are large, but 1 to 2 μB too high where those are about 2 μB or less. Plain r²SCAN also gives moments, small or large, to many metals that have no magnetic order.", "r²SCAN puts the filled 5f levels of americium too high and the empty ones too low, which can close a gap.", "Without a U, r²SCAN+rVV10 can turn an insulating sulfide or selenide with moments into a metal, as r²SCAN did GaV₄S₈ in our tests, though most such metals had no gap in HSE06 either."], "caution": "Some of these results are doubtful; see the notes after them.", "values": {"magnetic_order": "antiferromagnetic", "kind_of_order_is_decided_in_this_method": false, "net_moment_μB_per_formula_unit": 0.0, "site_moments_μB": {"Co": [2.28, -2.28], "Am": [5.75, -5.75], "S1": [0.16, -0.16], "S2": [0.17, -0.17]}, "with_spin_orbit": {"sizes_of_spin_moments_μB": {"Co": 2.26, "Am": 5.51, "S": 0.15}}, "without_it_on_the_same_k_points": {"sizes_of_spin_moments_μB": {"Co": 2.28, "Am": 5.75, "S": 0.16}}, "list_of_orders": [{"order": "the ground state's order (spins opposed in all of the Am–Co pairs at 3.41 Å, none of the Am–Am pairs at 5.38 Å, none of the Co–Co pairs at 5.49 Å and none of the Am–Co pairs at 7.47 Å)", "energy_meV_per_magnetic_atom": -106}, {"order": "Am opposed to Co (spins opposed in all of the Am–Co pairs at 3.41 Å, none of the Am–Am pairs at 5.38 Å, none of the Co–Co pairs at 5.49 Å and all of the Am–Co pairs at 7.47 Å)", "energy_meV_per_magnetic_atom": -106}, {"order": "spins opposed in half of the Am–Co pairs at 3.41 Å, none of the Am–Am pairs at 5.38 Å, all of the Co–Co pairs at 5.49 Å and half of the Am–Co pairs at 7.47 Å", "energy_meV_per_magnetic_atom": -59}, {"order": "spins opposed in half of the Am–Co pairs at 3.41 Å, all of the Am–Am pairs at 5.38 Å, all of the Co–Co pairs at 5.49 Å and half of the Am–Co pairs at 7.47 Å", "energy_meV_per_magnetic_atom": -50}, {"order": "parallel spins", "energy_meV_per_magnetic_atom": 0}]}, "structure": {"cell": {"a": 3.991, "b": 15.152, "c": 10.565}, "sites": [["Cs", "4c", 0, 0.2638, 0.25], ["Co", "4c", 0, 0.5364, 0.25], ["Am", "4a", 0, 0, 0], ["S", "4c", 0, 0.9509, 0.25], ["S", "8f", 0, 0.3852, 0.5672]], "relaxed_in": "r²SCAN+rVV10", "starting_structure": "a guess, made by putting other elements into another crystal's structure, with its cell estimated from like compounds, by learned potentials and a fit to DFT's volumes"}, "ground_state": {"method": "r²SCAN+rVV10", "program": "our DFT code", "energy_above_hull_meV_per_atom": 0}, "repeats": [{"of": "relaxation and ground state", "report": ["VASP relaxed CsCoAmS₃ again in r²SCAN+rVV10, from our DFT code's structure but with its own starting spins, with VASP's own PAW files and energies of the elements. Our DFT code's values are in brackets.", "It has space group Cmcm, with a = 3.988 Å (3.991 Å), b = 15.172 Å (15.152 Å), c = 10.516 Å (10.565 Å), and no atom shifted by more than 0.015 Å within the cell.", "Formation energy: −1.462 eV per atom (−1.440).", "Volume: 26.51 Å³ per atom (26.62).", "Gap: 0.00 eV (0.00).", "Net moment: 3.00 μB per formula unit (0.00).", "Largest site moment: 5.69 μB (5.75).", "Magnetism: undecided, since the lowest states are too close to rank with confidence. One has opposed spins and no net moment, and the results here are for another, which is ferrimagnetic, with a net moment of 3.00 μB per formula unit (μ₀M = 0.220 T). Spins are opposed in all of the Am–Co pairs at 3.35 Å and in none of the Am–Am pairs at 3.99 Å. The pairs that S bridges at over 140° are Am–S–Am at 5.26 Å (148°), all parallel. The moments within atomic spheres, whose radii are about 0.4 of each atom's shortest bond and so grow with it, are Co −2.27, Am 5.69, S1 −0.15, S2 −0.16 μB.", "No state is clearly lower than this one, of those found from 12 collinear starts. On the structure relaxed from parallel spins, rougher runs with fewer k-points give the states these energies in meV per Co or Am atom, by the share of pairs that are opposed: all of Am–Co at 3.40 Å, none of Co–Co at 4.03 Å, none of Am–Am at 5.36 Å and none of Am–Co at 7.48 Å, −111; this order (all of Am–Co at 3.40 Å, none of Co–Co at 4.03 Å, none of Am–Am at 5.36 Å and all of Am–Co at 7.48 Å), −111; half of Am–Co at 3.40 Å, none of Co–Co at 4.03 Å, none of Am–Am at 5.36 Å and half of Am–Co at 7.48 Å, −57; half of Am–Co at 3.40 Å, none of Co–Co at 4.03 Å, all of Am–Am at 5.36 Å and half of Am–Co at 7.48 Å, −53; parallel, 0. With each relaxed and with the full k-points, this state lies 123 meV per Co or Am atom below parallel spins. The list leaves out further states, from −57 up.", "The fillings of the 5f orbitals in these states weren't compared, so some of the difference between them may not be a coupling of the spins. A test from parallel spins can end in the filling that they have here, and so can't rule that out."], "run_times": {"this_calculation": ["VASP, r²SCAN+rVV10 single point (12 atoms, 20 k-points, spin-polarised, light settings): 47 min on 4 vCPUs (AMD EPYC).", "VASP, r²SCAN+rVV10 single point, 15 runs (spin-polarised): from 49 min (12 atoms, 96 k-points, light settings) to 4.5 h (24 atoms, 72 k-points) on 16 vCPUs, summing to 33 h.", "VASP, r²SCAN+rVV10 relaxation, 2 runs (12 atoms, 81 k-points, spin-polarised): 83 min (6 steps) and 1.9 h (7 steps) on 16 vCPUs.", "VASP, r²SCAN+rVV10 relaxation (24 atoms, 32 k-points, spin-polarised, 7 steps): 2.8 h on 32 vCPUs (AMD EPYC).", "VASP, r²SCAN+rVV10 single point with band energies (12 atoms, 144 k-points, bands at 110 k-points, spin-polarised): 73 min on 16 vCPUs (AMD EPYC).", "Together these used 690 vCPU-hours."]}}], "notes_on_the_results": {"notes": ["By their coarse meshes of k-points, the list's energies can be several meV off.", "The magnetic order is undecided, since the lowest states are too close to rank with confidence. One of them has a net moment of 3.0 μB per formula unit, and the values are for another. Spins are opposed in all of the Am–Co pairs at 3.36 Å and in none of the Am–Am pairs at 3.99 Å. The spins form alternating (012) layers, 2.5 Å apart. The pairs that S bridges at over 140° are Am–S–Am at 5.28 Å (149°), all parallel.", "This is the lowest state found from 12 collinear starts. The list's distances and energies, per Co or Am atom, are from rougher runs with fewer k-points, on the structure relaxed from parallel spins. With the two compared states relaxed and with the full k-points, this state lies 115 meV per Co or Am atom below parallel spins. The list leaves out further states, from −47 up.", "Spin–orbit coupling takes the ground state's density of states at the Fermi level from 0.39 to 0.49 per eV per atom."]}}